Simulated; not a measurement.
{"formula": "CaPbMnBr6", "space_group": "P-31c", "property": "refractive index and optical absorption", "method": {"name": "r²SCAN+U+rVV10 by independent particles, moved to HSE06's gap, without excitons, local fields, phonons or spin–orbit coupling", "program": "dft", "known_error": "We have no test on magnets, and in our tests on 54 other crystals with direct gaps over 1.2 eV, it missed the refractive index measured below the gap by 3% on average."}, "notes": ["In a magnet one shift for all transitions is crude, and those within an ion's own shell, which colour many such crystals, are missing. If p, d or f levels of Pb form a band edge, spin–orbit coupling mixes them, which can brighten a weak or forbidden transition, though not one that parity forbids, and can shrink the spread between polarisations.", "Spin–orbit coupling, which is left out, narrows the band gap by an estimated 0.83 eV, and may move the onsets by as much.", "The onsets share the error of HSE06's gap. In our tests on 44 magnetic insulators of 3d metals, HSE06 missed the measured gap, mostly an edge of absorption, by 0.7 eV on average, and was usually too wide.", "The remaining notes are on the crystal's structure and ground state.", "In our tests on five chlorides and bromides, the gap in r²SCAN with a U was up to 1.5 eV too narrow.", "With spin–orbit coupling a gap in r²SCAN+U+rVV10 is usually too narrow, so it needn't be nearer the real one than the gap without.", "r²SCAN+U+rVV10 can choose the wrong magnetic order, or give one to a crystal that really has none."], "structure": {"cell": {"a": 7.121, "c": 12.899}, "sites": [["Ca", "2c", "1/3", "2/3", 0.25], ["Pb", "2b", 0, 0, 0], ["Mn", "2d", "2/3", "1/3", 0.25], ["Br", "12i", 0.0193, 0.3645, 0.6288]], "relaxed_in": "r²SCAN+U+rVV10 (U = 1.7 eV on Mn)", "starting_structure": "a calculated one from the Alexandria database"}, "values": {"refractive_index_at_long_wavelengths": 2.0, "electronic_permittivity": 4.01, "refractive_index_at_589_nm": 2.08, "refractive_index_at_589_nm_by_polarisation": {"across c": 2.08, "along c": 2.06}, "birefringence_at_long_wavelengths": 0.017, "birefringence_at_589_nm": 0.017, "abbe_number": 19, "onset_of_direct_absorption_at_1_per_μm_eV": 4.17, "onset_above_band_gap_eV": 0.09, "onset_of_direct_absorption_at_10_per_μm_eV": 4.39, "direct_absorption_at_589_nm_per_μm": 0, "efficiency_of_an_ideal_solar_cell_0.5_μm_thick_by_direct_absorption_percent": 0.0}, "ground_state": {"method": "r²SCAN+U+rVV10", "program": "dft", "energy_above_hull_meV_per_atom": 31, "magnetic_order": "antiferromagnetic"}, "notes_on_the_results": {"notes": ["Every transition is moved up by 0.53 eV, which makes the least direct gap 4.09 eV, as in HSE06. That is also its band gap, to within 0.02 eV.", "The transition across r²SCAN+U+rVV10's least direct gap, at H, is weak: its Kane energy 2|p|²/m is 0.44 eV, as a mean over polarisations (0.66 across c and 0.00 along c). The first transition at that point whose mean Kane energy is 1 eV or more lies 0.36 eV higher.", "Some polarisation reaches 1 per μm at 4.14 eV, and at 4.31 eV all of them do, a spread of 0.17 eV. By axis, it is first reached at 4.14 eV across c and 4.31 eV along c.", "Up to 11 eV, the mean ε₂, smoothed by 0.1 eV, has peaks of 5.9 at 6.0 eV and 4.0 at 9.1 eV.", "The remaining notes are on the crystal's structure and ground state.", "The spins lie 7.1 Å or more apart and hardly couple, so they would be paramagnetic at all but the lowest temperatures."]}, "run_times": {"this_property": ["HSE06 single point with band energies (18 atoms, 12 k-points, bands at 4 k-points, spin-polarised): 99 s on 16 vCPUs (Intel Xeon).", "r²SCAN+U+rVV10 single point with independent-particle optics (18 atoms, 75 k-points, 200 bands, k·p interpolation between the k-points, spin-polarised): 99 s on 16 vCPUs (Intel Xeon).", "r²SCAN+U+rVV10 single point with independent-particle optics (18 atoms, 75 k-points, 1 k-point for the optics, 67 empty bands, spin-polarised): 77 s on 16 vCPUs (Intel Xeon).", "Together these used 73 vCPU-minutes."]}}